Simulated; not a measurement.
{"formula": "BaCaAgF7", "space_group": "P2_1/c", "property": "magnetic ground state among collinear orders", "method": {"name": "r²SCAN", "program": "dft", "known_error": "On insulators without a U in our tests, it told rightly whether a magnet has a net moment or is an antiferromagnet in 124 of 135, missed measured ordered moments by 0.4 μB on average, and gave an order to 9 of 22 that really have none. Its competing phases and elements may have used any of our builds. Put on one zero, their energies agreed within 0.13 meV per atom in nine of ten, but about one magnetic run in fifty ended in another state."}, "notes": ["The moments are spins alone, and a site's is that within a sphere whose radius is about 0.4 of its atom's shortest bond.", "A label such as F1 counts that element's sites, in the structure's order."], "caution": "Some of these results are doubtful; see the notes after them.", "values": {"magnetic_order": "antiferromagnetic", "kind_of_order_is_decided_in_this_method": true, "net_moment_μB_per_formula_unit": 0.0, "site_moments_μB": {"Ag": [0.94, -0.94], "F1": [0.17, -0.17], "F2": [0.16, -0.16], "F3": [0.17, -0.17], "F4": [0.17, -0.17], "F5": [0.14, -0.14], "F7": [0.17, -0.17]}, "list_of_orders": [{"order": "the ground state's order (spins opposed in none of the Ag–Ag pairs at 5.22 Å and 1/3 at 5.69 Å)", "energy_meV_per_magnetic_atom": -6.0}, {"order": "spins opposed in none of the Ag–Ag pairs at 5.22 Å and all at 5.69 Å", "energy_meV_per_magnetic_atom": -5.7}, {"order": "spins opposed in all of the Ag–Ag pairs at 5.22 Å and all at 5.69 Å", "energy_meV_per_magnetic_atom": -4.3}, {"order": "spins opposed in all of the Ag–Ag pairs at 5.22 Å and 1/3 at 5.69 Å", "energy_meV_per_magnetic_atom": -4.1}, {"order": "parallel spins", "energy_meV_per_magnetic_atom": 0}]}, "structure": {"cell": {"a": 5.692, "b": 10.957, "c": 9.592, "beta": 91.37}, "sites": [["Ag", "4e", 0.1944, 0.1558, 0.2957], ["Ba", "4e", 0.2742, 0.6526, 0.5225], ["Ca", "4e", 0.2941, 0.0721, 0.6408], ["F", "4e", 0.0016, 0.1941, 0.7239], ["F", "4e", 0.0836, 0.0536, 0.1268], ["F", "4e", 0.1112, 0.6088, 0.102], ["F", "4e", 0.2846, 0.2386, 0.4829], ["F", "4e", 0.3442, 0.0074, 0.3993], ["F", "4e", 0.4123, 0.017, 0.8519], ["F", "4e", 0.4958, 0.2455, 0.2245]], "relaxed_in": "r²SCAN", "starting_structure": "a calculated one from the Alexandria database"}, "ground_state": {"method": "r²SCAN", "program": "dft", "energy_above_hull_meV_per_atom": 48}, "notes_on_the_results": {"notes": ["By their coarse meshes of k-points, the list's energies can be several meV off.", "Spins are parallel out to 5.22 Å, and opposed in 1/3 of the Ag–Ag pairs at 5.69 Å and in all at 5.97 Å. The spins form alternating (100) layers, 2.2 to 3.5 Å apart.", "This is the lowest state found from 14 collinear starts. The list's distances and energies, per Ag, are from rougher runs with fewer k-points, on the structure relaxed from parallel spins. With the full k-points, and relaxed only where that promised a gain, this state lies 6.0 meV per Ag below parallel spins. Relaxing this order promised next to no gain, so its structure is the one to which the parallel start relaxed. The list leaves out further states, from −2.9 up.", "Without a U, the gap in r²SCAN of a compound with moments on an open d shell can be several times too narrow."]}}